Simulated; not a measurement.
{"formula": "VMoPt14", "space_group": "P4/mmm", "property": "relaxed structure and formation energy", "method": {"name": "r²SCAN", "program": "our DFT code", "known_error": "On magnetic metals in our tests, it missed measured formation enthalpies by 0.08 eV per atom and volumes by 2% on average. Its competing phases and elements may have used any of our builds. Put on one zero, their energies agreed within 0.13 meV per atom in nine of ten, but about one magnetic run in fifty ended in another state."}, "notes": ["A learned potential took the relaxation's first steps, and DFT finished it. No distortion of lower symmetry was looked for, except any that an order of spins or orbitals brings, so the crystal may be unstable against one.", "The values with spin–orbit coupling rest on a further run, with no atom moved and the spins started along c. All the others leave it out. In our tests on six compounds, our DFT code and VASP differed by 0.01 eV per atom on average in the coupling's effect on the formation energy.", "The hull is built from a list of measured and predicted phases of these elements, in the same method. Most of those were relaxed by a learned potential and then loosely by DFT, which in a few left the potential's cell as it was.", "In our tests the cohesive energies of 22 transition metals missed by 0.4 eV per atom on average, and a compound carries its elements' errors in proportion.", "The states at the Fermi level are averaged over about 0.1 eV.", "A label such as Pt1 counts that element's sites, in the structure's order.", "The formation energy is relative to bcc V, bcc Mo and fcc Pt.", "Our list of phases has no other structure of this formula, so none was compared.", "r²SCAN can give a metal moments that are too large, or that the real one lacks, and can choose the wrong order."], "structure": {"cell": {"a": 5.529, "c": 7.92}, "sites": [["V", "1a", 0, 0, 0], ["Mo", "1c", 0.5, 0.5, 0], ["Pt", "1b", 0, 0, 0.5], ["Pt", "1d", 0.5, 0.5, 0.5], ["Pt", "2e", 0, 0.5, 0.5], ["Pt", "2f", 0, 0.5, 0], ["Pt", "8r", 0.2498, 0.2498, 0.2408]], "relaxed_in": "r²SCAN", "before_relaxation": {"source": "a calculated one from the Alexandria database", "space_group": "P4/mmm", "cell": {"a": 5.604, "c": 7.869}, "sites": [["V", "1a", 0, 0, 0], ["Mo", "1c", 0.5, 0.5, 0], ["Pt", "1b", 0, 0, 0.5], ["Pt", "1d", 0.5, 0.5, 0.5], ["Pt", "2e", 0, 0.5, 0.5], ["Pt", "2f", 0, 0.5, 0], ["Pt", "8r", 0.2491, 0.2491, 0.2408]]}}, "values": {"formation_energy_eV_per_atom": -0.243, "energy_above_hull_meV_per_atom": 20, "cohesive_energy_eV_per_atom": 5.86, "band_gap_eV": 0.0, "states_at_fermi_level_per_eV_per_atom": 1.0, "unenhanced_sommerfeld_coefficient_mJ_per_K2_per_mol_of_atoms": 2.36, "density_g_per_cm3": 19.74, "volume_Å3_per_atom": 15.13, "magnetic_order": "antiferromagnetic", "kind_of_order_is_decided_in_this_method": true, "net_moment_μB_per_formula_unit": 0.0, "formation_energy_with_spin_orbit_eV_per_atom": -0.227, "band_gap_with_spin_orbit_eV": 0.0, "states_at_fermi_level_with_spin_orbit_per_eV_per_atom": 1.02, "dimensions_of_bonding": 3, "is_polar": false, "nearest_neighbours_Å": {"Mo–Pt": 2.73, "Pt–Pt": 2.73, "V–Pt": 2.73}, "neighbours": {"V": "12 Pt (8 at 2.73 and 4 at 2.76 Å) [cuboctahedron]", "Mo": "12 Pt (8 at 2.73 and 4 at 2.76 Å) [cuboctahedron]", "Pt1, Pt2 and Pt3": "12 Pt at 2.76 to 2.84 Å [cuboctahedron]", "Pt4": "8 Pt at 2.73 Å, 2 V at 2.76 Å and 2 Mo at 2.76 Å [cuboctahedron]", "Pt5": "1 V at 2.73 Å, 10 Pt at 2.73 to 2.84 Å and 1 Mo at 2.73 Å [cuboctahedron]"}, "shortest_distances_of_other_pairs_Å": {"V–Mo": 3.91}, "lowest_mixture_of_other_formulas": [{"formula": "VPt8", "space_group": "I4/mmm", "share_of_atoms": 0.562, "formation_energy_eV_per_atom": -0.294, "structure_is_from": "the Materials Project"}, {"formula": "MoPt8", "space_group": "I4/mmm", "share_of_atoms": 0.281, "formation_energy_eV_per_atom": -0.194, "structure_is_from": "Alexandria"}, {"formula": "MoPt4", "space_group": "I4/m", "share_of_atoms": 0.156, "formation_energy_eV_per_atom": -0.279, "structure_is_by_analogy": true}], "energy_above_that_mixture_meV_per_atom": 20}, "run_times": {"relaxation_and_ground_state": ["The learned potential PET-OMat, first guess at the structure, which DFT may not use (16 atoms): 9 s on 4 vCPUs (AMD EPYC).", "Our DFT code, r²SCAN single point, 4 runs (16 atoms): from 25 s (36 k-points, spin-polarised) to 67 s (192 k-points, spin-polarised, light settings) on 4 vCPUs (Intel Xeon), summing to 2.9 min.", "Our DFT code, r²SCAN single point, 10 runs (spin-polarised): from 16 s (16 atoms, 256 k-points, light settings) to 4.3 min (64 atoms, 64 k-points, light settings) on 16 vCPUs, summing to 11 min.", "Our DFT code, r²SCAN relaxation, 3 runs (spin-polarised): from 24 s (16 atoms, 150 k-points, 5 steps) to 3.6 min (32 atoms, 432 k-points, 4 steps) on 16 vCPUs (Intel Xeon), summing to 5.2 min.", "Our DFT code, r²SCAN single point (32 atoms, 96 k-points, spin-polarised, light settings): 76 s on 16 vCPUs (Intel Xeon).", "Our DFT code, r²SCAN single point with band energies (32 atoms, 432 k-points, bands at 69 k-points, spin-polarised): 5.8 min on 16 vCPUs (Intel Xeon).", "Our DFT code, r²SCAN single point with density of states (32 atoms, 36 k-points, 288-point k-mesh for the density of states, spin-polarised): 47 s on 16 vCPUs (Intel Xeon).", "Our DFT code, r²SCAN+SOC single point with density of states (32 atoms, 36 k-points, 288-point k-mesh for the density of states): 3.3 min on 16 vCPUs (Intel Xeon).", "Together these used 7.5 vCPU-hours."]}}